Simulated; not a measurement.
{"formula": "GeSb2Te4", "space_group": "R3m", "property": "band gap under pressure", "method": {"name": "r²SCAN+rVV10, from cells of slightly less and more volume with the shape and atoms relaxed, at 0 K", "program": "dft", "known_error": "In our tests of r²SCAN on nine mostly stiff crystals without moments, the gap's dE/d ln V was on average 1.0 eV from the measured one and its dE/dP 7 meV per GPa, though a soft crystal's error per GPa can be many times that."}, "notes": ["Its molecules, chains or layers are only weakly bound to one another, so the modulus, and any slope per GPa, is rough.", "The remaining notes are on the crystal's structure and ground state.", "Without spin–orbit coupling, a narrow gap in r²SCAN+rVV10 of a compound of Sb, Te, Hg or Tl can be too wide as well as too narrow.", "With spin–orbit coupling a gap in r²SCAN+rVV10 is usually too narrow, so it needn't be nearer the real one than the gap without."], "caution": "Some of these results are doubtful; see the notes after them.", "values": {"gap_slope_with_pressure_meV_per_GPa": -141, "gap_slope_with_log_volume_eV": 4.31, "least_direct_gap_slope_with_log_volume_eV": 4.39, "hydrostatic_bulk_modulus_GPa": 30.6}, "structure": {"cell": {"a": 4.243, "c": 41.948}, "sites": [["Ge", "3a", 0, 0, 0], ["Sb", "3a", 0, 0, 0.1452], ["Sb", "3a", 0, 0, 0.5739], ["Te", "3a", 0, 0, 0.2821], ["Te", "3a", 0, 0, 0.4379], ["Te", "3a", 0, 0, 0.7], ["Te", "3a", 0, 0, 0.8603]], "relaxed_in": "r²SCAN+rVV10", "starting_structure": "a calculated one from the Materials Project"}, "ground_state": {"method": "r²SCAN+rVV10", "program": "dft", "energy_above_hull_meV_per_atom": 15, "band_gap_eV": 0.25, "band_gap_with_spin_orbit_eV": 0.0, "magnetic_order": "none"}, "notes_on_the_results": {"notes": ["With 1% less and more volume (steps of 0.01 in ln V), and the shape and atoms relaxed, the pressure changes by +0.32 and −0.29 GPa, which is a bulk modulus of 30.6 GPa. Each 1% of volume changes a by 0.17% and c by 0.67%.", "The r²SCAN+rVV10 gap changes by −42 meV when squeezed and by +44 meV when stretched, so dE/d ln V is 4.31 eV and dE/dP is −141.1 meV per GPa.", "The least direct gap changes by −45 meV when squeezed and by +43 meV when stretched, so its dE/d ln V is 4.39 eV and its dE/dP is −143.7 meV per GPa.", "Spin–orbit coupling closes the gap in r²SCAN+rVV10, so these values, which leave it out, may be far off.", "The remaining notes are on the crystal's structure and ground state.", "Another structure of this formula, one from Alexandria in space group R-3m, lies 7 meV per atom below the crystal."]}, "run_times": {"this_property": ["r²SCAN+rVV10 relaxation in a fixed cell, 7 runs (7 atoms, 196 k-points): from 6 s (1 step) to 12 s (5 steps) on 16 vCPUs (AMD EPYC), summing to 59 s.", "r²SCAN+rVV10 single point with band energies, 3 runs (7 atoms, 121 k-points, bands at 89 k-points): 9 to 10 s each on 16 vCPUs (AMD EPYC), summing to 28 s.", "Together these used 23 vCPU-minutes."]}}